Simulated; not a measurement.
{"formula": "BaAgGaGe2", "space_group": "I-4m2", "property": "plasma frequency and Fermi velocity", "method": {"name": "r²SCAN", "program": "The DFT code and BoltzTraP2 26.3.1", "known_error": "In our tests on 28 metals, its plasma frequencies missed the measured ones by 13% in the median and were mostly too high, most of all in the magnets Fe and FeSn, at 1.7 and 2.6 times the measured."}, "notes": ["BoltzTraP2 interpolated the bands from 2767 irreducible k-points. The sums over the Fermi surface are at 300 K, without spin–orbit coupling. The plasma frequency is Drude's, unscreened. All electrons are taken to have one mean free path λ, which isn't calculated. Correlations that make electrons heavier are left out."], "values": {"plasma_frequency_eV": 3.11, "rms_fermi_velocity_1e5_m_per_s": 6.54, "resistivity_times_mean_free_path_1e-16_ohm_m2": 35.4, "lowest_plasma_frequency_eV": 3.0, "highest_plasma_frequency_eV": 3.16, "resistivity_times_mean_free_path_along_best_axis_1e-16_ohm_m2": 34.9, "resistivity_times_mean_free_path_along_worst_axis_1e-16_ohm_m2": 36.5}, "structure": {"cell": {"a": 4.643, "c": 10.618}, "sites": [["Ba", "2a", 0, 0, 0], ["Ag", "2c", 0, 0.5, 0.25], ["Ga", "2d", 0, 0.5, 0.75], ["Ge", "4e", 0, 0, 0.3802]], "relaxed_in": "r²SCAN", "starting_structure": "a calculated one from the Alexandria database"}, "ground_state": {"method": "r²SCAN", "program": "dft", "energy_above_hull_meV_per_atom": 45, "magnetic_order": "none"}, "notes_on_the_results": {"notes": ["The plasma frequency is 3.16 eV in the ab plane and 3.00 along c, with a root mean square of 3.11. On their own k-mesh, these sums have 0.20 states per eV and atom at the Fermi level.", "The resistivity times λ is 34.9 × 10⁻¹⁶ Ω m² in the ab plane and 36.5 along c, with a harmonic mean of 35.4."]}, "run_times": {"this_property": ["r²SCAN single point with band energies, 6 runs (5 atoms, 400 k-points): from 18 s (bands at 66 k-points) to 45 s (bands at 320 k-points) on 4 vCPUs (AMD EPYC), summing to 3.5 min.", "r²SCAN single point with band energies, 3 runs (5 atoms, 400 k-points): from 11 s (bands at 399 k-points) to 40 s (bands at 2,767 k-points) on 16 vCPUs (AMD EPYC), summing to 73 s.", "BoltzTraP2, band interpolation and Boltzmann transport, 5 runs (5 atoms): from 5 s (3 bands, 66 irreducible k-points) to 60 s (4 bands, 2,767 irreducible k-points) on 4 vCPUs (AMD EPYC), summing to 92 s.", "Together these used 40 vCPU-minutes."]}}